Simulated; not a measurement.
{"formula": "MgGeN2", "space_group": "Pna2_1", "property": "point defect", "of": {"defect": "interstitial N"}, "method": {"name": "HSE06 supercell at one k-point, with the atoms held where r²SCAN left them after a search in PBEsol, and corrected for its size", "program": "VASP 6.6.1, with our DFT code for the band gap and the permittivities, and pydefect 0.10.1 for the correction", "known_error": "This sort of defect wasn't checked systematically, but donors' levels deeper than 0.1 eV were 0.3 eV from measured ones on average, and anion vacancies' 0.5 eV."}, "notes": ["Charges from +3 to −3 were calculated, in a supercell of 64 atoms whose images lie 10.0 Å apart. There, at one mean-value k-point, away from Γ, VASP relaxed 24 defect structures with PBEsol, and then, with r²SCAN, the best at each charge that the defect held. A relaxation stops, often at its first step in the second functional, once it is predicted to gain under 4 meV more in the first or 8 meV in the second, and that gain is counted. One that runs out of steps may have up to 50 meV left. The size correction (after Kumagai and Oba) uses a static permittivity of 8.0 to 9.4 by axis.", "Each charge's spin was chosen in PBEsol, at a k-point that splits degenerate levels, so a higher one may be the true one. Only its likeliest places were calculated, so a lower one may have been missed. Only the nearest neighbours are listed, so longer bonds may be left out.", "The remaining notes are on the crystal's structure and ground state.", "The gap in r²SCAN is typically 20 to 30% too narrow, by our tests."], "caution": "Some of these results are doubtful; see the notes after them.", "structure": {"cell": {"a": 5.497, "b": 6.606, "c": 5.171}, "sites": [["Mg", "4a", 0.0849, 0.1234, 0], ["Ge", "4a", 0.0736, 0.6258, 0.0078], ["N", "4a", 0.0598, 0.6066, 0.3673], ["N", "4a", 0.1006, 0.1439, 0.406]], "relaxed_in": "r²SCAN", "starting_structure": "a calculated one from the Materials Project"}, "values": {"host_band_gap_eV": 4.14, "stable_charges": [2, 1, 0, -1], "transition_levels": [{"charges": "+2/+1", "above_valence_band_eV": 0.85, "below_conduction_band_eV": 3.29}, {"charges": "+1/0", "above_valence_band_eV": 1.54, "below_conduction_band_eV": 2.6}, {"charges": "0/-1", "above_valence_band_eV": 2.83, "below_conduction_band_eV": 1.32}]}, "ground_state": {"method": "r²SCAN", "program": "our DFT code", "energy_above_hull_meV_per_atom": 0, "magnetic_order": "none"}, "notes_on_the_results": {"notes": ["VASP then ran HSE06 on five of the defect's structures and on the perfect cell, with the atoms held. Those are the states that were stable in r²SCAN or might become so, and the hybrid hasn't tested any other charge. The valence-band top is the perfect cell's highest level, moved by r²SCAN's step from its k-point to the true top, and the gap of 4.1 eV is HSE06's by our DFT code.", "As the Fermi level rises through the gap, the defect's charge goes from +2 to +1, then 0, then −1. (+2/+1) lies 0.85 eV above the valence-band top and 3.29 eV below the conduction-band bottom. (+1/0) lies 1.54 eV above the valence-band top and 2.60 eV below the conduction-band bottom. (0/−1) lies 2.83 eV above the valence-band top and 1.32 eV below the conduction-band bottom.", "Counting from the valence-band top, the study from r²SCAN's energies, in the same gap, has (+3/+2) at 0.04 eV; (+2/+1) at 0.94 eV; (+1/0) at 1.53 eV; (0/−1) at 2.81 eV.", "At a charge of −1, it has 1 N at 1.50 Å and 1 Ge at 1.80 Å. At a charge of 0, with one unpaired electron and 85% of the atoms' spin on two N, it has 1 N at 1.36 Å, and one N atom has moved 0.8 Å away from it. At a charge of +1, it has 1 N at 1.25 Å, and one N atom has moved 0.8 Å away from it. At a charge of +2, with one unpaired electron and 56% of the atoms' spin on one N, it has 1 N at 1.19 Å.", "At a charge of +3, HSE06 leaves a force of 2.5 eV/Å, net of any in the perfect cell, on an atom of a localised state that misses being stable by 0.13 eV, so that state might gain up to some tenths of an eV by relaxing.", "HSE06 often makes so wide a gap too narrow, by a few tenths of an eV or, in the widest, by over 2 eV, so levels may lie further from one edge or both than is given, and one just inside the true gap may be missed.", "The remaining notes are on the crystal's structure and ground state.", "An estimate puts this formula's other structure higher. It rests on a stored DFT result in our DFT code's r²SCAN+rVV10, shifted by a fit to the scale of our DFT code's r²SCAN. Only the shift depends on a structure that a learned potential relaxed."]}, "run_times": {"this_property": ["Our DFT code, r²SCAN single point (16 atoms, 54 k-points): 16 s on 4 vCPUs (AMD EPYC).", "Our DFT code, HSE06 single point with band energies (16 atoms, 36 k-points, bands at 1 k-point): 32 s on 16 vCPUs (Intel Xeon).", "Our DFT code, r²SCAN single point with band energies (16 atoms, 108 k-points, bands at 4 k-points): 24 s on 4 vCPUs (AMD EPYC).", "Our DFT code, r²SCAN DFPT Γ-point phonons, permittivity and Born charges with their ground state (16 atoms, 54 k-points, 54-point k-mesh for the density and further k-points of its own for the field's response): 37 s on 16 vCPUs (AMD EPYC).", "pydefect, finite-size charge corrections, 32 runs: 2 to 3 s each on 4 vCPUs, summing to 69 s.", "Its runs, timed or not, include those on the perfect crystal, and the semilocal search for the defect's structures."]}}